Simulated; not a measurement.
{"formula": "YCo4B4", "space_group": "P4_2/nmc", "property": "surface energy and work function", "of": {"face": "(1 0 1)", "termination": "half a plane of Y2B2, with Co at 0.47 Å, Co2B3 at 1.38 Å, Co at 1.54 Å, Co at 2.43 Å, Co2B3 at 2.59 Å, Co at 3.50 Å, Y2B2 at 4.00 Å and Co at 4.51 Å beneath it as cut"}, "method": {"name": "r²SCAN on a slab", "program": "dft", "known_error": "In our r²SCAN tests on four faces of Fe and Ni, work functions were 0.25 to 1.0 eV too low, and Fe's mean surface energy matched measurement; other magnets' are untested."}, "notes": ["The slab was started in the crystal's magnetic order, and no other was tried at the face.", "The surface stress is rough: in our test on one face of a metal, it went from 0.8 to 1.9 N/m with the mesh and the thickness.", "The moments are sizes, for each element's outermost atoms, however deep those lie. Each is within a sphere whose radius is about 0.4 of its atom's shortest bond, so a change in that bond at the face changes the value by that alone.", "The cut leaves half of one plane on each side, and a face that ends in a whole plane can have very different values.", "The cut breaks 28.0 Y–B (2.86 Å), 28.0 Y–Co (2.80 to 2.96 Å), 18.7 Co–B (2.08 to 2.12 Å), 4.7 B–B (1.76 Å) and 4.7 Co–Co (2.54 Å) bonds per nm², for the two new faces together.", "The slab is bare and stoichiometric. A learned potential (PET-OMat) chose its cut and starting positions, from which r²SCAN relaxed it. A reconstruction may have been missed, and no other thickness was tried.", "The remaining notes are on the crystal's structure and ground state.", "A real form can lie above another if it is made at high pressure or temperature. DFT can also misrank two forms, as r²SCAN puts rutile above anatase, and hcp Co above bcc.", "r²SCAN puts the magnetic metals Cr, Fe and Co too low in energy beside many of their compounds, so one that has been made can seem unstable, most of all where that element is among its competing phases.", "r²SCAN can give a metal moments that are too large, or that the real one lacks, and can choose the wrong order."], "caution": "Some of these results are doubtful; see the notes after them.", "structure": {"origin_choice": 2, "cell": {"a": 4.995, "c": 6.929}, "sites": [["Y", "2a", 0.75, 0.25, 0.75], ["Co", "8g", 0.25, 0.5044, 0.6157], ["B", "8g", 0.25, 0.0743, 0.9098]], "relaxed_in": "r²SCAN", "starting_structure": "a calculated one from the Materials Project", "slab": {"atoms": 72, "thickness_A": 16.1, "surface_cell": {"a": 5.0, "b": 8.58, "gamma": 90.0}}}, "values": {"surface_energy_J_per_m2": 2.74, "work_function_eV": 3.41, "tensile_surface_stress_averaged_over_directions_N_per_m": 3.6, "outer_atoms_move_out_from_slab_middle_A": {"B": -0.29, "Y": 0.01}, "moment_within_spheres_of_topmost_atoms_μB": {"Co": 0.93}, "their_moment_within_spheres_in_the_crystal_μB": {"Co": 0.79}}, "ground_state": {"method": "r²SCAN", "program": "dft", "energy_above_hull_meV_per_atom": 17, "magnetic_order": "antiferromagnetic", "kind_of_order_is_decided_in_this_method": false}, "notes_on_the_results": {"notes": ["Those differ slightly, which adds to the error of any difference between the runs, and can by itself fail a check.", "Another cut of this face gives 2.71 J/m².", "The remaining notes are on the crystal's structure and ground state.", "The crystal lies 17 meV per atom above another structure of this formula, one built by analogy with a form of SmCo₄B₄, in space group P4_2/n.", "The magnetic order is undecided, since the lowest states are too close to rank with confidence.", "In its magnetic order, a distortion strains the crystal by up to 0.5% and shifts atoms by up to 0.04 Å, which is averaged out in the structure that is given."]}, "run_times": {"this_property": ["The learned potential PET-OMat, first guess at the structure, which DFT may not use (36 atoms): 16 s on 4 vCPUs (AMD EPYC).", "The learned potential PET-OMat, screening and relaxations of candidate slabs, 5 runs: from 10 s (at most 96 atoms) to 3.8 min (at most 138 atoms, 4 faces) on 16 vCPUs (AMD EPYC), summing to 10 min.", "r²SCAN relaxation in a fixed cell, 4 runs (spin-polarised, cell with vacuum): from 4.1 min (72 atoms, 40 k-points, 6 steps) to 6.4 min (72 atoms, 32 k-points, 6 steps) on 16 vCPUs (AMD EPYC), summing to 20 min.", "r²SCAN single point, 8 runs (spin-polarised): from 96 s (36 atoms, 693 k-points) to 5.5 min (108 atoms, 49 k-points, cell with vacuum) on 16 vCPUs (AMD EPYC), summing to 27 min.", "r²SCAN relaxation in a fixed cell (72 atoms, 40 k-points, spin-polarised, cell with vacuum, 7 steps): 56 min on 16 vCPUs (AMD EPYC).", "Together these used 30 vCPU-hours.", "These runs were for 5 cuts of its faces together."]}}